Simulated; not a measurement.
{"formula": "BaTiS3", "space_group": "Cmc2_1", "property": "elastic stiffness", "method": {"name": "r²SCAN, from the stresses under strains of about 1% with the atoms relaxed, at 0 K", "program": "dft", "known_error": "In our tests of r²SCAN on semiconductors and insulators without moments, the bulk modulus was typically 6% from the measured one (167 crystals), and the shear modulus 4%, mostly too high (57). The strained cells have tetrahedra with Blöchl's correction."}, "notes": ["The constants are the independent ones, in Voigt's notation, with x along a and y in the plane of a and b."], "caution": "Some of these results are doubtful; see the notes after them.", "structure": {"cell": {"a": 6.798, "b": 11.794, "c": 5.836}, "sites": [["Ba", "4a", 0, 0.1655, 0], ["Ti", "4a", 0, 0.4772, 0.2654], ["S", "4a", 0, 0.328, 0.5052], ["S", "8b", 0.2444, 0.4211, 0.9911]], "relaxed_in": "r²SCAN", "starting_structure": "a calculated one from the Open Quantum Materials Database"}, "values": {"bulk_modulus_GPa": null, "shear_modulus_GPa": null, "young_modulus_GPa": null, "poisson_ratio": null, "elastically_stable": false, "elastic_constants_GPa": {"C11": 87.2, "C12": 30.6, "C13": 13.6, "C22": 81.7, "C23": 16.2, "C33": 109, "C44": -0.3, "C55": -5.4, "C66": 19.7}, "density_g_per_cm3": 3.99}, "ground_state": {"method": "r²SCAN", "program": "dft", "energy_above_hull_meV_per_atom": 0, "magnetic_order": "none"}, "notes_on_the_results": {"notes": ["The crystal is mechanically unstable, and has no moduli: the strain ε₅ lowers its energy.", "The remaining notes are on the crystal's structure and ground state.", "In r²SCAN, a gap as narrow as this crystal's is often half the real one, or less."]}, "run_times": {"this_property": ["r²SCAN relaxation in a fixed cell for the elastic constants, 7 runs (10 atoms, 1,200 k-points): from 24 s (3 steps) to 75 s (7 steps) on 16 vCPUs (AMD EPYC), summing to 6.6 min.", "r²SCAN single point for the elastic constants (10 atoms, 1,200 k-points): 19 s on 16 vCPUs (AMD EPYC).", "Together these used 1.8 vCPU-hours."]}}